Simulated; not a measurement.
{"formula": "MgRhIrGe", "space_group": "F-43m", "property": "Bader charges", "method": {"name": "r²SCAN, with Bader's analysis of the density", "program": "our DFT code", "known_error": "In our tests on over 100 crystals, our DFT code's and VASP's mean charges of an element differed by 0.01 e in the median, and by about 0.3 e at most, in perchlorates, where our DFT code's match a calculation with all the electrons."}, "notes": ["A Bader charge is not an oxidation state: in a salt it's usually smaller, and in an alloy it also counts how the atoms share the space.", "Our own script averages the atoms' charges, and gives any maximum of the density on a bond between two like atoms of a non-metal or metalloid to those atoms.", "Electrons between the atoms, as in an electride, count as an atom's unless the density has a maximum there.", "The values leave out spin–orbit coupling."], "values": {"mean_charges_e": {"Mg": 1.63, "Rh": -0.74, "Ir": -1.32, "Ge": 0.43}, "mean_basin_volumes_Å3": {"Mg": 4.7, "Rh": 17.5, "Ir": 21.0, "Ge": 12.8}}, "structure": {"cell": {"a": 6.069}, "sites": [["Mg", "4a", 0, 0, 0], ["Rh", "4c", 0.25, 0.25, 0.25], ["Ir", "4d", 0.75, 0.75, 0.75], ["Ge", "4b", 0.5, 0.5, 0.5]], "relaxed_in": "r²SCAN", "starting_structure": "a calculated one from the Alexandria database"}, "ground_state": {"method": "r²SCAN", "program": "our DFT code", "energy_above_hull_meV_per_atom": 37, "magnetic_order": "none"}, "run_times": {"this_property": ["Our DFT code, r²SCAN single point with Bader charges (4 atoms, 16×16×16 k-mesh): 12 s on 4 vCPUs (AMD EPYC)."]}}